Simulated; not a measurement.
{"material": "amorphous Zr₀.₈Si₀.₂O₁.₇₁N₀.₁₉ on GaN", "family": "amorphous insulators on GaN and silicon carbide", "design": {"channel": "GaN", "host": "Zr", "guest": "Si", "share": 0.2, "nitrogen": 0.1}, "what": "one cell of amorphous Zr₀.₈Si₀.₂O₁.₇₁N₀.₁₉", "formula": "Zr28N6O61Si7", "method": "Quenched from the melt with the learned potential PET-MAD, which also gave the vibrations, and relaxed with its cell in r²SCAN (our DFT code). The gap with vibrations is from one snapshot, so its difference from the gap at rest is noisy. A gap is at Γ. It passes over one filled level for every 20 anions, and up to as many empty ones that are spread over fewer than ten atoms. The optical permittivity is from r²SCAN in VASP.", "check_against_measurements": {"summary": "Barriers for holes were compared with 18 photoemission values from three groups, mostly of simple oxides on GaN. A change of insulator within one group's values was 0.63 eV off, against 1.03 eV for predicting no change, but among the metal oxides alone it was hardly better than predicting no change. Barriers for electrons failed the same check (1.6 eV off, no better than no change), and oxynitrides, the interface's own dipole and the other properties are unchecked.", "properties": {"barrier for holes": {"bar": "missed, with an error in a change of 0.63 eV, where 0.5 was allowed and predicting no change gives 1.03", "least_change_taken_as_resolved": "0.65 eV"}}, "failed": {"barrier for electrons": "an error in a change of 1.63 eV, against a bar of 0.50 and 1.60 for predicting no change"}}, "caveats": ["The hybrid's gaps of these glasses can miss those of real films by about 2 eV either way. Silica's is 9.9 eV against a measured 8.9 (Afanas'ev and Stesmans, 2000), and MgO's barriers on GaN are 2.3 eV for holes and 0.1 for electrons, against a measured 1.2 and 2.8 (Supardan and colleagues, 2019)."], "caution": "Some of these results are doubtful; see the notes after them.", "quench_ps": 13.8, "partly_crystallised": false, "density_g_cm3": 4.789, "optical_permittivity_zz": 4.435, "gap_ev": {"r2scan": 3.935, "hse06": 4.895, "dielectric_dependent_pbe0": 5.442, "dielectric_dependent_pbe0_with_vibrations": 5.266}, "cations": {"Si": {"anions_around": 4.0, "median_bond_angstrom": 1.631}, "Zr": {"anions_around": 6.786, "median_bond_angstrom": 2.153}}, "largest_force_left_ev_angstrom": 0.424, "structure_from_learned_potential": {"lattice_angstrom": [[11.063, 0.0, 0.0], [0.0, 11.063, 0.0], [0.0, 0.0, 11.063]], "sites_fractional": [["O", 0.0643, 0.2283, 0.3173], ["O", 0.3282, 0.4525, 0.7267], ["O", 0.3776, 0.8863, 0.4173], ["O", 0.3883, 0.9645, 0.2024], ["Zr", 0.3186, 0.2814, 0.6088], ["Zr", 0.5432, 0.831, 0.5005], ["N", 0.7655, 0.9998, 0.2845], ["Zr", 0.0756, 0.8762, 0.574], ["O", 0.9848, 0.1738, 0.7789], ["O", 0.7394, 0.3445, 0.8368], ["Zr", 0.7814, 0.035, 0.1051], ["O", 0.3194, 0.2489, 0.4282], ["Zr", 0.28, 0.5418, 0.1526], ["O", 0.3354, 0.7489, 0.8716], ["O", 0.9415, 0.1109, 0.1513], ["Zr", 0.4954, 0.284, 0.2015], ["Zr", 0.8761, 0.164, 0.5856], ["Zr", 0.4246, 0.0518, 0.7538], ["O", 0.6117, 0.9958, 0.4845], ["Zr", 0.0226, 0.6622, 0.3371], ["O", 0.6106, 0.3828, 0.3296], ["Zr", 0.6231, 0.2199, 0.9389], ["O", 0.2199, 0.245, 0.7876], ["Si", 0.5187, 0.7045, 0.2504], ["O", 0.4641, 0.895, 0.6755], ["O", 0.3808, 0.708, 0.2005], ["O", 0.0445, 0.7491, 0.888], ["O", 0.5091, 0.6619, 0.3947], ["N", 0.3646, 0.5038, 0.9966], ["N", 0.9901, 0.0323, 0.5114], ["Zr", 0.2501, 0.838, 0.2652], ["N", 0.8872, 0.3918, 0.0529], ["O", 0.1556, 0.6797, 0.2076], ["Si", 0.7267, 0.739, 0.9743], ["N", 0.3773, 0.4329, 0.2664], ["O", 0.7077, 0.2793, 0.6123], ["O", 0.3504, 0.0957, 0.5827], ["O", 0.1703, 0.9073, 0.7169], ["O", 0.9608, 0.8535, 0.298], ["N", 0.7583, 0.5897, 0.9925], ["Zr", 0.9997, 0.0402, 0.3257], ["Zr", 0.3092, 0.0626, 0.082], ["Zr", 0.3654, 0.0714, 0.3803], ["Si", 0.2947, 0.5609, 0.6288], ["O", 0.1056, 0.2418, 0.9868], ["O", 0.9166, 0.3412, 0.5453], ["O", 0.196, 0.9127, 0.0797], ["Zr", 0.4753, 0.4833, 0.4181], ["O", 0.5959, 0.608, 0.1728], ["Zr", 0.7767, 0.8064, 0.2817], ["Zr", 0.861, 0.4652, 0.8844], ["O", 0.0826, 0.504, 0.4072], ["O", 0.879, 0.551, 0.7147], ["O", 0.5728, 0.0713, 0.8574], ["O", 0.4265, 0.2238, 0.0144], ["O", 0.0323, 0.3996, 0.8088], ["O", 0.449, 0.2411, 0.7468], ["O", 0.5318, 0.3811, 0.88], ["Zr", 0.7695, 0.4833, 0.1645], ["Si", 0.6705, 0.0761, 0.377], ["O", 0.1487, 0.3415, 0.5638], ["O", 0.8572, 0.386, 0.2936], ["O", 0.306, 0.4981, 0.4936], ["Si", 0.9355, 0.8178, 0.8227], ["O", 0.144, 0.7827, 0.4271], ["O", 0.7706, 0.1759, 0.4265], ["O", 0.614, 0.3873, 0.0875], ["O", 0.4858, 0.3675, 0.5581], ["Si", 0.8812, 0.0781, 0.8299], ["Zr", 0.7838, 0.6689, 0.6067], ["O", 0.1842, 0.0081, 0.321], ["O", 0.7649, 0.8429, 0.0772], ["O", 0.3162, 0.0137, 0.8979], ["O", 0.6328, 0.7593, 0.6496], ["O", 0.1426, 0.4173, 0.1823], ["O", 0.8031, 0.131, 0.9398], ["Zr", 0.491, 0.7351, 0.7724], ["O", 0.5801, 0.742, 0.9485], ["O", 0.9507, 0.9574, 0.8755], ["Zr", 0.3522, 0.3512, 0.89], ["O", 0.9335, 0.808, 0.6745], ["Zr", 0.1873, 0.3591, 0.365], ["O", 0.8571, 0.6376, 0.246], ["O", 0.3319, 0.1862, 0.2174], ["O", 0.9316, 0.633, 0.5016], ["O", 0.5438, 0.1437, 0.3288], ["O", 0.5879, 0.8296, 0.2699], ["Zr", 0.0066, 0.2932, 0.1437], ["Zr", 0.5553, 0.539, 0.9801], ["Zr", 0.0259, 0.4867, 0.5981], ["Zr", 0.7578, 0.3699, 0.4485], ["O", 0.4001, 0.661, 0.6297], ["Si", 0.0853, 0.2668, 0.8424], ["O", 0.8032, 0.0574, 0.7109], ["O", 0.6418, 0.15, 0.1091], ["O", 0.6828, 0.5132, 0.5478], ["O", 0.7329, 0.77, 0.4514], ["O", 0.7971, 0.7792, 0.8507], ["Zr", 0.2012, 0.8535, 0.8934], ["O", 0.1579, 0.6047, 0.6492], ["Zr", 0.6002, 0.3947, 0.6981], ["O", 0.5808, 0.5691, 0.7886]]}, "structure_after_r2scan": {"lattice_angstrom": [[10.773, -0.204, 0.154], [-0.204, 10.995, -0.375], [0.154, -0.375, 11.173]], "sites_fractional": [["O", 0.0787, 0.2235, 0.3031], ["O", 0.309, 0.4423, 0.7429], ["O", 0.3963, 0.9018, 0.4392], ["O", 0.3864, 0.9505, 0.2119], ["Zr", 0.3181, 0.2717, 0.6153], ["Zr", 0.5522, 0.8565, 0.505], ["N", 0.7788, 0.9982, 0.2702], ["Zr", 0.1331, 0.9457, 0.5423], ["O", 0.9619, 0.1759, 0.7891], ["O", 0.7332, 0.3358, 0.8285], ["Zr", 0.7681, 0.04, 0.096], ["O", 0.3482, 0.2504, 0.4315], ["Zr", 0.2889, 0.5416, 0.1721], ["O", 0.3531, 0.8323, 0.8651], ["O", 0.9324, 0.1254, 0.1302], ["Zr", 0.502, 0.2891, 0.2081], ["Zr", 0.8388, 0.1488, 0.5794], ["Zr", 0.3579, 0.0255, 0.7569], ["O", 0.6649, 0.0123, 0.4907], ["Zr", 0.0181, 0.6472, 0.358], ["O", 0.6312, 0.3871, 0.3255], ["Zr", 0.5904, 0.2175, 0.9309], ["O", 0.2002, 0.2327, 0.768], ["Si", 0.5223, 0.7014, 0.2739], ["O", 0.4857, 0.9151, 0.6767], ["O", 0.3799, 0.7131, 0.2316], ["O", 0.0288, 0.7488, 0.8776], ["O", 0.5146, 0.6619, 0.4145], ["N", 0.3561, 0.5072, 0.0044], ["N", 0.9826, 0.0395, 0.5046], ["Zr", 0.2248, 0.8407, 0.2485], ["N", 0.8862, 0.392, 0.0394], ["O", 0.1457, 0.6655, 0.2173], ["Si", 0.7256, 0.7363, 0.9728], ["N", 0.3872, 0.4342, 0.282], ["O", 0.7008, 0.2798, 0.5827], ["O", 0.2972, 0.0787, 0.5777], ["O", 0.1826, 0.9278, 0.7214], ["O", 0.99, 0.8769, 0.2566], ["N", 0.7554, 0.5896, 0.9924], ["Zr", 0.9837, 0.0599, 0.3188], ["Zr", 0.3693, 0.0467, 0.0596], ["Zr", 0.3703, 0.0695, 0.3699], ["Si", 0.2924, 0.5556, 0.6551], ["O", 0.1173, 0.2902, 0.971], ["O", 0.9239, 0.3148, 0.5497], ["O", 0.2024, 0.8939, 0.0818], ["Zr", 0.4939, 0.4801, 0.4443], ["O", 0.5902, 0.6063, 0.179], ["Zr", 0.8101, 0.8075, 0.266], ["Zr", 0.8598, 0.4652, 0.8805], ["O", 0.1087, 0.5065, 0.4165], ["O", 0.8494, 0.5375, 0.7074], ["O", 0.4993, 0.0434, 0.9174], ["O", 0.4147, 0.2404, 0.0207], ["O", 0.0255, 0.4017, 0.7894], ["O", 0.4252, 0.2016, 0.765], ["O", 0.5163, 0.3799, 0.8648], ["Zr", 0.7691, 0.4821, 0.1582], ["Si", 0.6888, 0.081, 0.3673], ["O", 0.1576, 0.3324, 0.5535], ["O", 0.8786, 0.3882, 0.2733], ["O", 0.3222, 0.5023, 0.5167], ["Si", 0.9265, 0.8144, 0.8056], ["O", 0.1254, 0.7876, 0.4347], ["O", 0.8025, 0.1845, 0.3943], ["O", 0.6102, 0.3814, 0.0737], ["O", 0.4854, 0.3711, 0.5927], ["Si", 0.861, 0.0705, 0.8239], ["Zr", 0.7995, 0.6731, 0.5923], ["O", 0.1848, 0.0043, 0.3551], ["O", 0.7727, 0.8436, 0.0722], ["O", 0.2491, 0.0481, 0.9219], ["O", 0.6384, 0.7543, 0.6258], ["O", 0.1547, 0.4119, 0.1931], ["O", 0.7658, 0.117, 0.9285], ["Zr", 0.5112, 0.7578, 0.7789], ["O", 0.5737, 0.7432, 0.9616], ["O", 0.9402, 0.9575, 0.8642], ["Zr", 0.3261, 0.3422, 0.8974], ["O", 0.9357, 0.7966, 0.662], ["Zr", 0.2075, 0.3548, 0.3672], ["O", 0.8739, 0.633, 0.2278], ["O", 0.3492, 0.1699, 0.2129], ["O", 0.9014, 0.5443, 0.4838], ["O", 0.5579, 0.1389, 0.3363], ["O", 0.6127, 0.8215, 0.3026], ["Zr", 0.0056, 0.3049, 0.1414], ["Zr", 0.5461, 0.5379, 0.9768], ["Zr", 0.0284, 0.4658, 0.601], ["Zr", 0.7881, 0.3807, 0.4415], ["O", 0.3904, 0.6669, 0.6778], ["Si", 0.0725, 0.2735, 0.8325], ["O", 0.781, 0.0399, 0.7083], ["O", 0.6176, 0.1461, 0.1071], ["O", 0.6699, 0.5129, 0.5375], ["O", 0.8381, 0.7554, 0.434], ["O", 0.7827, 0.7728, 0.8409], ["Zr", 0.179, 0.8675, 0.9019], ["O", 0.1505, 0.5942, 0.6661], ["Zr", 0.6277, 0.4157, 0.6982], ["O", 0.5812, 0.5808, 0.7927]]}, "notes_on_the_results": {"known_limit": "Against 12 measured cases on GaN and SiC, ten of this method's conduction edges were within about 0.8 eV, as often high as low. MgO's was about 3 eV too low, and that of an oxide of Al and Ti 1.5 eV too high. So a change in the barrier for electrons between insulators was no better than predicting none. "}, "run_times": ["r²SCAN and HSE06 on the channel's crystal in our DFT code (4 atoms): 11 s on 16 vCPUs (Intel Xeon).", "melt, quench and vibrations of the glass with PET-MAD, 6 runs (102 atoms): 1,343 to 1,429 s each on 4 vCPUs (AMD EPYC).", "r²SCAN relaxation of the glass in our DFT code, 6 runs (102 atoms): 193 to 798 s each on 16 vCPUs (AMD EPYC, Intel Xeon).", "levels of the glass in our DFT code, once with HSE06 and twice with dielectric-dependent PBE0, 6 runs (102 atoms): 221 to 523 s each on 16 vCPUs (AMD EPYC, Intel Xeon).", "melt and quench of the insulator on the channel with PET-MAD, 10 runs (287 atoms): 958 to 1,944 s each on 16 vCPUs (AMD EPYC).", "r²SCAN relaxation of the stack in our DFT code, 10 runs (377 atoms): 375 to 683 s each on 16 vCPUs (AMD EPYC)."]}